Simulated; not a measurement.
{"formula": "Sr3Sc2O6", "space_group": "I4/mmm", "property": "point defect", "of": {"defect": "Li on Sr's site", "site": ["Sr", "4e", 0, 0, 0.1811]}, "method": {"name": "HSE06 supercell at one k-point, with the atoms held where r²SCAN left them after a search in PBEsol, and corrected for its size", "program": "VASP 6.6.1, with our DFT code for the band gap and the permittivities, and pydefect 0.10.1 for the correction", "known_error": "Only two deep acceptors' levels were checked, which were 0.06 and 0.13 eV deeper than measured; it binds localised holes less deeply than our study in r²SCAN, by up to 2 eV in the widest gaps."}, "notes": ["Charges from +1 to −1 were calculated, in a supercell of 99 atoms whose images lie 12.2 Å apart. There, at one mean-value k-point, away from Γ, VASP relaxed eleven defect structures with PBEsol, and then, with r²SCAN, the best at each charge that the defect held. A relaxation stops, often at its first step in the second functional, once it is predicted to gain under 4 meV more in the first or 8 meV in the second, and that gain is counted. One that runs out of steps may have up to 50 meV left. The size correction (after Kumagai and Oba) uses a static permittivity of 14 to 30 by axis. Of two sites it is on the one that is lowest at a charge of −1, by 0.28 eV in PBEsol. Its other charges were started only there, and on another site its levels may differ.", "This Li has no valence electron left to give once the defect's charge is −1, so at +1 the further holes are on the host's atoms. Only the nearest neighbours are listed, so longer bonds may be left out.", "The remaining notes are on the crystal's structure and ground state.", "The gap in r²SCAN is typically 20 to 30% too narrow, by our tests."], "caution": "Some of these results are doubtful; see the notes after them.", "values": {"host_band_gap_eV": 4.04, "stable_charges": null, "transition_levels": [{"charges": "+1/-1", "above_valence_band_eV": null, "below_conduction_band_eV": null}]}, "structure": {"cell": {"a": 4.056, "c": 20.066}, "sites": [["Sr", "2a", 0, 0, 0], ["Sr", "4e", 0, 0, 0.1811], ["Sc", "4e", 0, 0, 0.3986], ["O", "4e", 0, 0, 0.3013], ["O", "8g", 0, 0.5, 0.0826]], "relaxed_in": "r²SCAN", "starting_structure": "a calculated one, made by putting other elements into a structure from the Materials Project or the Crystallography Open Database and relaxing it with the learned potential PET-OMat"}, "ground_state": {"method": "r²SCAN", "program": "our DFT code", "energy_above_hull_meV_per_atom": 35, "magnetic_order": "none"}, "notes_on_the_results": {"notes": ["VASP then ran HSE06 on three of the defect's structures and on the perfect cell, with the atoms held. Those are the states that were stable in r²SCAN or might become so, and the hybrid hasn't tested any other charge. The valence-band top is the perfect cell's highest level, moved by r²SCAN's step from its k-point to the true top, and the gap of 4.0 eV is HSE06's by our DFT code.", "As the Fermi level rises through the gap, the defect's charge seems to go from +1 to −1. (+1/−1) isn't settled: at a charge of 0, the study in r²SCAN, with self-interaction taken out, traps its hole, and the hybrid binds it less than that study does, and by under 0.6 eV if at all, on a structure from that study. Whatever that state's energy, the charges +1 and −1 cross 0.42 eV above the valence-band top and 3.62 eV below the conduction-band bottom, so the acceptor level is at least that deep. The charge of +1 may not be stable at all, since the state at a charge of 0 may lie lower.", "Counting from the valence-band top, the study from r²SCAN's energies, in the same gap, has (0/−1) at 0.62 eV. That study's energy at a charge of 0 isn't plain r²SCAN's, whose self-interaction tends to spread a carrier. The trapped hole's energy is taken from its orbital, as calculated in the same structure without that carrier.", "At a charge of −1, it has 3 O at 1.92 to 2.06 Å, where Sr had 9 O at 2.41 to 2.89 Å (of which 6 O are now 3.16 to 4.21 Å away), and lies 1.2 Å off the site. At a charge of +1, it has 4 O at 2.09 to 2.24 Å, where Sr had 9 O at 2.41 to 2.89 Å (of which 5 O are now 3.57 to 3.79 Å away), and lies 1.0 Å off the site, and 3 O atoms have moved 0.8 to 1.1 Å off their sites, and two O have formed a bond of 1.52 Å.", "At a charge of +1, HSE06 leaves a force of 0.8 eV/Å, net of any in the perfect cell, on an atom, so that state might gain up to some tenths of an eV by relaxing. With self-interaction taken out, the study in r²SCAN traps a hole 0.62 eV from the valence-band top, at a charge of 0. Methods can differ by half an eV or more on such a carrier, even on one structure.", "These further numbers aren't settled. A state at a charge of 0 isn't counted, since a carrier is bound less than in r²SCAN with its self-interaction taken out. If it is counted, then by HSE06's own states, at +1, 0 and −1, the metastable (0/−1) lies 0.27 eV above the valence-band top.", "No starting structure put a second hole into the first one's distortion, so a state with two may lie lower than any here, which would deepen its level or add one.", "HSE06 often makes so wide a gap too narrow, by a few tenths of an eV or, in the widest, by over 2 eV, so levels may lie further from one edge or both than is given, and one just inside the true gap may be missed."]}, "run_times": {"this_property": ["Our DFT code, r²SCAN single point (11 atoms, 64 k-points): 7 s on 4 vCPUs (AMD EPYC).", "Our DFT code, HSE06 single point with band energies (11 atoms, 49 k-points, bands at 2 k-points): 30 s on 16 vCPUs (AMD EPYC).", "Our DFT code, r²SCAN single point with band energies (11 atoms, 147 k-points, bands at 4 k-points): 10 s on 4 vCPUs (AMD EPYC).", "Our DFT code, r²SCAN DFPT Γ-point phonons, permittivity and Born charges with their ground state (11 atoms, 64 k-points, further k-points of its own for the field's response): 15 s on 16 vCPUs (AMD EPYC).", "pydefect, finite-size charge corrections, 28 runs: 2 to 4 s each on 4 vCPUs, summing to 79 s.", "Its runs, timed or not, include those on the perfect crystal, and the semilocal search for the defect's structures."]}}